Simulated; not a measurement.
{"formula": "Co2VIn", "space_group": "P4/mmm", "property": "magnetocrystalline anisotropy and orbital moments", "method": {"name": "r²SCAN with spin–orbit coupling, in the projected form, by second variation, summed by tetrahedra", "program": "dft", "known_error": "On 20 ferromagnetic metals in our tests, given their measured structures and orders, it had the measured easy direction for 16 and the anisotropy constant within a factor of two for 10, but another order can reverse its sign. r²SCAN has no unique form for spins that can tilt. On 60 random magnets with small cells, in the DFT code but with smearing, older PAW data and coarser k-meshes, the spin–orbit part in its multicollinear form, which we trust less, differed from the projected form's by a median of 21%, and had the other sign for 6. In the projected form, second variation came within 10% of self-consistent runs for 56 of the 58 of those that had both."}, "notes": ["In the calculated order, spins are opposed in all of the Co–Co pairs at 2.58 Å and in none at 3.00 Å. The real crystal's pattern can be another.", "The anisotropy is for 0 K, and includes the dipolar energy. We haven't tested the orbital moments against measurements.", "The remaining notes are on the crystal's structure and ground state.", "r²SCAN puts the magnetic metals Cr, Fe and Co too low in energy beside many of their compounds, so one that has been made can seem unstable, most of all where that element is among its competing phases.", "r²SCAN can give a metal moments that are too large, or that the real one lacks, and can choose the wrong order."], "values": {"anisotropy_constant_MJ_per_m3": -0.22, "anisotropy_energy_meV_per_magnetic_atom": -0.037, "easy_plane_at_right_angles_to": "c", "direction_is_clear_of_the_k_point_error": true, "spin_magnetisation_T": 0.06, "orbital_moments_μB": {"spins along c": {"Co": 0.051, "V": -0.003}, "spins along a": {"Co": 0.052, "V": -0.006}}}, "structure": {"cell": {"a": 3, "c": 6.039}, "sites": [["Co", "2g", 0, 0, 0.2134], ["V", "1c", 0.5, 0.5, 0], ["In", "1d", 0.5, 0.5, 0.5]], "relaxed_in": "r²SCAN", "starting_structure": "a guess, made by putting other elements into a known structure and scaling its cell"}, "ground_state": {"method": "r²SCAN", "program": "dft", "energy_above_hull_meV_per_atom": 24, "magnetic_order": "ferrimagnetic"}, "notes_on_the_results": {"notes": ["Spin–orbit coupling is added to the collinear state by second variation. In r²SCAN the spin moments within atomic spheres are Co 1.37 and −1.43; V 0.33 μB. The magnetic atoms are taken to be those of Co.", "The spins lie in the plane at right angles to c. Along c they cost 0.0372 meV per magnetic atom more, so K = −0.219 MJ/m³, to within about 0.005 from the k-points and how they are summed.", "In meV per magnetic atom, the energy along a less that along c is made of −0.0114 from spin–orbit coupling in second variation with smearing, −0.0018 from removing the smearing and −0.0240 from the dipolar fields between the atoms (without a sample's shape). Half the change in each element's spin–orbit energy is Co +0.0093, V +0.0016, In −0.0218. That splits what two elements cause together equally between them, and would add up to the first part if second order were exact.", "Orbital moments are means over a site's atoms, projected on orthogonalised (Löwdin) atomic orbitals, in second variation, and positive where parallel to the atom's spin.", "The anisotropy field 2|K|/M would be 8.5 T, but no field, magnetic hardness or energy product is given as a value where μ₀M is under 0.2 T.", "The dipolar part is summed over the spin density of the run without spin–orbit coupling. It leaves out each atom's field on itself, taking an atom to be all the points that lie nearest to it. With touching spheres as the atoms, it would be −0.0234 meV per magnetic atom, in place of −0.0240.", "In its projected form, r²SCAN sees the spin density only along the direction that is being tested, so a tilt of the spins away from that direction has no exchange field.", "The finest k-mesh has 3,456 points. The directions' energies are summed on it by tetrahedra, which have no smearing but converge more slowly with the k-mesh. The density, the spin and orbital moments and the elements' shares have a Gaussian smearing of 0.1 eV. The PAW data and the cutoff, of 561 eV, are the defaults of the DFT code."]}, "run_times": {"this_property": ["r²SCAN single point (8 atoms, 432 k-points, spin-polarised): 38 s on 4 vCPUs (Intel Xeon).", "NumPy and SciPy, dipolar sum over the spin density: 6 s on 4 vCPUs (Intel Xeon).", "r²SCAN single point with force-theorem magnetic anisotropy, continued from the converged state (8 atoms, 432 k-points, 3,456-point k-mesh for the non-self-consistent bands, spin-polarised): 6.7 min on 4 vCPUs (Intel Xeon).", "Together these used 30 vCPU-minutes."]}}